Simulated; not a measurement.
{"material": "amorphous Zr₆₇Ge₅Te₂₈ oxide", "nominal_atomic_percent": {"Ge": 1.67, "O": 66.67, "Te": 9.33, "Zr": 22.33}, "how_its_cells_were_made": "The learned potential PET-MAD-S 1.6 cooled 6 melts of about 100 atoms (starting temperature 3700 to 4000 K) at 80 to 88 K/ps, with its pressure corrected to DFT's, to 45% of their starting temperature, and then to 300 K in a few ps. VASP, in r²SCAN+rVV10 without spin, then relaxed each glass's atoms and volume at 0 K. Springs kept the hot anions from pairing. So fast a quench leaves more disorder than a real glass has, and the composition may really crystallise or unmix.", "cell": "Number 3 of 6. One cell's values scatter about the glass's.", "atoms_in_the_cell": {"Ge": 2, "O": 66, "Te": 9, "Zr": 22}, "structure": {"method": "A learned potential's quench, last relaxed in r²SCAN+rVV10 by our DFT code.", "cubic_cell_side_angstrom": 11.025, "positions_angstrom": {"Ge": [[0.81, 9.48, 6.59], [8.39, 4.5, 2.75]], "O": [[6.43, 3.06, 8.26], [6.91, 7.02, 7.22], [10.39, 5.82, 6.62], [5.85, 0.65, 8.9], [10.44, 3.23, 8.42], [8.62, 5.31, 8.26], [3.85, 0.24, 4.19], [3.98, 2.04, 8.21], [5.51, 8.68, 0.63], [9.05, 4.5, 1.13], [10.65, 8.25, 6.32], [3.14, 9.91, 10.59], [3.96, 5.18, 8.33], [6.7, 7.63, 2.9], [10.46, 5.01, 10.3], [0.51, 3.45, 1.07], [4.34, 5.7, 5.9], [8.27, 3.51, 9.94], [1.56, 9.96, 5.06], [2.34, 8.95, 7.3], [7.38, 9.62, 4.88], [4.6, 8.11, 6.72], [9.72, 5.39, 3.41], [7.85, 1.04, 7.49], [1.91, 0.21, 8.39], [3.01, 3.45, 1.98], [9.24, 1.59, 1.17], [0.04, 8.24, 3.49], [6.98, 1.25, 5.22], [2.72, 3.49, 4.9], [1.92, 4.04, 9.63], [1.82, 6.02, 0.68], [4.52, 8.26, 4.26], [1.95, 7.03, 5.44], [9.51, 0.9, 9.44], [1.86, 4.99, 6.87], [8.22, 2.78, 3.22], [6.45, 2.97, 1.0], [8.74, 7.31, 4.94], [8.4, 9.52, 7.5], [7.76, 4.0, 5.95], [0.79, 1.67, 10.28], [3.93, 1.3, 10.59], [1.45, 2.33, 6.82], [4.02, 7.49, 9.44], [10.27, 9.83, 1.47], [1.02, 1.61, 4.1], [9.95, 7.13, 0.87], [10.7, 10.73, 7.03], [5.02, 2.72, 3.27], [4.77, 6.13, 0.69], [2.5, 0.85, 1.71], [9.66, 7.32, 9.19], [5.03, 2.97, 5.97], [4.48, 10.79, 6.85], [8.5, 9.3, 10.55], [5.94, 9.4, 9.12], [1.08, 5.59, 3.41], [4.18, 5.79, 3.09], [9.82, 10.57, 4.19], [6.7, 4.83, 3.1], [3.23, 9.05, 2.1], [9.85, 1.94, 6.13], [1.64, 6.62, 8.92], [4.28, 3.83, 10.81], [7.0, 0.87, 10.91]], "Te": [[5.77, 7.05, 5.67], [0.29, 10.08, 3.11], [8.2, 8.54, 3.57], [5.81, 7.79, 10.0], [0.35, 2.84, 5.34], [7.47, 1.42, 1.69], [3.86, 10.6, 1.14], [10.25, 8.68, 10.85], [8.6, 5.48, 10.19]], "Zr": [[0.37, 5.15, 8.34], [2.97, 6.87, 7.37], [4.74, 7.64, 2.26], [0.25, 1.24, 8.29], [3.08, 1.92, 3.5], [6.56, 3.13, 4.61], [3.74, 10.92, 8.88], [3.18, 5.69, 10.26], [10.09, 2.7, 10.77], [2.78, 5.45, 4.44], [8.92, 7.38, 7.29], [8.39, 3.26, 7.66], [5.76, 1.35, 6.97], [4.9, 4.26, 1.79], [3.6, 9.68, 5.39], [7.78, 10.73, 9.2], [2.33, 2.68, 0.13], [3.42, 3.62, 7.13], [0.15, 5.42, 1.51], [5.69, 2.39, 10.02], [8.69, 10.94, 5.95], [10.87, 6.69, 4.79]]}}, "density": {"method": "The volume that VASP's r²SCAN+rVV10 gave after the learned potential's quench.", "known_error": "It was 4% from the measured density (root mean square) in 45 oxide glasses and dense films.", "g_per_cm3": 5.4}, "thermal_conductivity": {"method": "Calculated by the harmonic theory of Allen and Feldman, in r²SCAN+rVV10 without spin, by our plane-wave PAW DFT code. That relaxed the cell's atoms again at its volume, to 0.003 eV/Å, and found its force constants by perturbation theory, at 500 eV and Γ. They were interpolated to 4×4×4 wavevectors, with the long-ranged forces of the Born charges. A mode's diffusivity sums its couplings to the others by the heat flux, and we gave that sum's delta function a Gaussian's standard deviation of 1.1 meV, which is four spacings of the lower half of the modes. The modes have Bose–Einstein statistics, and the structure is frozen at every temperature. Anharmonicity, the long free paths of sound waves, any electrons' heat and a film's interfaces are left out.", "known_error": "It usually reads low, and it failed its check on films. For about 55 bulk oxide glasses at room temperature, it gave a median 0.8 of the measured value, and 0.65 to 1.1 for eight in ten. About a quarter of those were measured as diffusivities, which we multiplied by our own heat capacities. For 19 oxide and nitride films the median was 0.8 too, but that range was 0.5 to 1.6, and it predicted the changes between one laboratory's films no better than assuming none. In–Zn and In–Ga–Zn oxides read 0.45 to 0.75, and no oxide of Hf or Zr could be checked. Other temperatures are nearly unchecked, and the cold values can be much lower still, as Si₃N₄'s was at 100 K.", "at_300_k_w_per_m_k": 0.801, "along_x_y_and_z_at_300_k_w_per_m_k": [0.766, 0.766, 0.872], "by_temperature_w_per_m_k": {"100 K": 0.392, "150 K": 0.551, "200 K": 0.664, "250 K": 0.745, "300 K": 0.801, "400 K": 0.872, "500 K": 0.911, "600 K": 0.934}}, "dielectric_response": {"method": "Perturbation theory in r²SCAN+rVV10 by our DFT code, on a shifted 2×2×2 mesh, with the ions' part from the harmonic modes at Γ. One soft mode can dominate that part in a cell.", "known_error": "These weren't themselves checked against measurements. In 356 oxide cells both constants were a median 2% above those of a method in VASP, whose static constant erred by about 25% against measured oxides. That one was 1.6 to 1.8 times too high for five of nine films with much La or Zr, and only 0.4 to 0.6 of the four highest measured constants, those of Nb₂O₅, SrTa₂O₆, LaLuO₃ and a bismuth borate.", "electronic_dielectric_constant": 4.5, "static_dielectric_constant": 21.0, "mean_born_charges_e": {"Ge": 3.55, "O": -2.39, "Te": 4.08, "Zr": 5.18}}, "run_times": ["r²SCAN+rVV10 relaxation, perturbation theory with a field and Allen–Feldman sums in our DFT code (99 atoms): 560 s on 16 vCPUs (AMD EPYC)."]}